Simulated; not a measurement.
{"formula": "Mg3Co2P2", "space_group": "Cmcm", "property": "magnetic ground state among collinear orders", "method": {"name": "r²SCAN", "program": "dft", "known_error": "On metals of V to Ni other than oxides and halides in our tests, it told rightly whether a magnet has a net moment or is an antiferromagnet in 82 of 96, made strong magnets' net moments 14% too large on average, and gave moments to 13 of 22 that have no magnetic order. Its competing phases and elements may have used any of our builds. Put on one zero, their energies agreed within 0.13 meV per atom in nine of ten, but about one magnetic run in fifty ended in another state."}, "notes": ["r²SCAN puts the magnetic metals Cr, Fe and Co too low in energy beside many of their compounds, so one that has been made can seem unstable, most of all where that element is among its competing phases."], "values": {"magnetic_order": "none", "kind_of_order_is_decided_in_this_method": true, "net_moment_μB_per_formula_unit": 0.0}, "structure": {"cell": {"a": 3.673, "b": 9.474, "c": 11.622}, "sites": [["Mg", "4c", 0, 0.0129, 0.25], ["Mg", "8f", 0, 0.2785, 0.6045], ["Co", "8f", 0, 0.4331, 0.0868], ["P", "4a", 0, 0, 0], ["P", "4c", 0, 0.3061, 0.25]], "relaxed_in": "r²SCAN", "starting_structure": "a calculated one from the Open Quantum Materials Database"}, "ground_state": {"method": "r²SCAN", "program": "dft", "energy_above_hull_meV_per_atom": 96}, "notes_on_the_results": {"notes": ["No lower state came from starting with parallel or opposed spins."]}}